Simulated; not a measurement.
{"formula": "MoSeS", "space_group": "P-3m1", "property": "point defect", "of": {"defect": "Nb on Mo's site"}, "method": {"name": "r²SCAN+rVV10 supercell at one k-point, searched from several starting structures in PBEsol, corrected for its size, and set against HSE06's band edges", "program": "VASP 6.6.1, with our DFT code for the band edges and the permittivity, and pydefect 0.10.1 for the correction", "known_error": "Twenty-four acceptors' levels were 0.26 eV from measured ones on average, and mostly too deep; formation energies were 0.5 eV off for Schottky and Frenkel pairs, nearly all in halides, and a like calculation of neutral oxygen vacancies was 0.8 eV off."}, "notes": ["Charges from +1 to −1 were calculated, in a supercell of 54 atoms whose images lie 9.7 Å apart. There, at one mean-value k-point, away from Γ, VASP relaxed ten defect structures with PBEsol, and then, with r²SCAN+rVV10, the best at each charge that the defect held. A relaxation stops, often at its first step in the second functional, once it is predicted to gain under 4 meV more in the first or 8 meV in the second, and that gain is counted. One that runs out of steps may have up to 50 meV left. The size correction (after Kumagai and Oba) uses a static permittivity of 6.1 to 15.8 by axis.", "Where Nb has a partly filled d or f shell, its levels are less sure, since r²SCAN misplaces such a shell.", "Each charge's spin was chosen at a k-point that splits degenerate levels, and in PBEsol unless another came close there, so a higher one may be the true one. Only the nearest neighbours are listed, so longer bonds may be left out."], "caution": "The crystal's structure or ground state is in some doubt; see the notes after the results.", "values": {"host_band_gap_eV": 1.29, "stable_charges": [0, -1], "transition_levels": [{"charges": "0/-1", "above_valence_band_eV": 0.1, "below_conduction_band_eV": 1.2, "kind": "shallow acceptor"}], "formation_energy_with_fermi_level_at_valence_band_top_eV": {"0": 0.25, "-1": 0.34}, "formation_energy_with_fermi_level_in_mid_gap_eV": -0.3, "growth_for_these_energies": {"favours_the_defect": "most", "chemical_potentials_from_elements_at_0_K_eV": {"Nb": -2.68, "Mo": -1.92}, "in_equilibrium_with": ["the phases into which the crystal would decompose, in its place", "solid MoS₂ from the Materials Project", "solid Mo₃Se₄S₂ from our own calculations", "solid Nb₃S₅ from the Materials Project", "solid NbSe₃ from the Materials Project"]}}, "structure": {"cell": {"a": 3.241, "c": 12.871}, "sites": [["Mo", "2c", 0, 0, 0.2375], ["Se", "2d", "1/3", "2/3", 0.3688], ["S", "2d", "1/3", "2/3", 0.1193]], "relaxed_in": "r²SCAN+rVV10", "starting_structure": "a calculated one from the Materials Project"}, "ground_state": {"method": "r²SCAN+rVV10", "program": "our DFT code", "energy_above_hull_meV_per_atom": 16, "magnetic_order": "none"}, "notes_on_the_results": {"notes": ["Aligned by the mean electrostatic potential, HSE06's valence-band top lies 0.25 eV below r²SCAN+rVV10's, and its conduction-band bottom 0.19 eV above r²SCAN+rVV10's, whose gap is 0.86 eV with the supercell's settings. Unless it is said below, a deep level stays put while those edges move, so its depth changes by that edge's shift.", "The level (0/−1) is shallow: no deeper state of its hole was found by a search that began in PBEsol, and a hydrogen-like model with a calculated band mass of 0.94 free-electron masses binds it by roughly 0.097 eV.", "At a charge of −1, it has 3 S at 2.46 Å and 3 Se at 2.57 Å, where Mo had 3 S at 2.41 Å and 3 Se at 2.52 Å.", "These energies put the crystal 16 meV per atom above its competing phases of other formulas, which is within the functional's error, so it is taken as level with them, which narrows the chemical potentials' range or fixes them.", "With the Fermi level less than 0.95 eV below the conduction-band bottom its energy is below zero, so it would form until it had pushed the Fermi level back.", "The remaining notes are on the crystal's structure and ground state.", "At its size, the gap in r²SCAN+rVV10 is typically 20 to 40% too narrow, by our tests, and can be under half the real one."]}, "run_times": {"this_property": ["Our DFT code, r²SCAN single point, 2 runs (6 atoms): 4 s (98 k-points) and 16 s (432 k-points) on 4 vCPUs.", "Our DFT code, r²SCAN single point with band energies, 4 runs (6 atoms, 225 k-points): from 3 s (bands at 21 k-points) to 8 s (bands at 31 k-points) on 4 vCPUs, summing to 25 s.", "Our DFT code, HSE06 single point with band energies (6 atoms, 225 k-points, bands at 3 k-points): 1.7 min on 16 vCPUs (Intel Xeon).", "Our DFT code, HSE06 single point (6 atoms, 225 k-points): 18 s on 16 vCPUs (AMD EPYC).", "Our DFT code, r²SCAN DFPT Γ-point phonons, permittivity and Born charges with their ground state (6 atoms, 225 k-points, further k-points of its own for the field's response): 49 s on 4 vCPUs (Intel Xeon 6975P-C).", "pydefect, finite-size charge corrections, 9 runs: 2 to 3 s each on 4 vCPUs (AMD EPYC), summing to 23 s.", "Its runs, timed or not, include those on the perfect crystal, and any on an element, but not those behind its hull of competing phases."]}}